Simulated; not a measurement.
{"formula": "BaSc2S4", "space_group": "Cmcm", "property": "band gap", "method": {"name": "HSE06, without phonons or spin–orbit coupling, but for the values that name the coupling", "program": "dft", "known_error": "In our tests on 150 semiconductors to which it gave 1 to 4 eV, HSE06 missed the measured gap by 0.3 eV on average, and was up to about 1 eV too narrow in ionic ones."}, "notes": ["HSE06's band edges were sought on its k-mesh, at points where the ground state's bands lie at or near their edges, and where its own levels pointed to a narrower gap. So a place that symmetry doesn't fix is usually taken from those bands, and is only rough.", "Coordinates of k are in the reciprocal axes of the conventional cell."], "caution": "The crystal's structure or ground state is in some doubt; see the notes after the results.", "structure": {"cell": {"a": 3.881, "b": 12.588, "c": 13.099}, "sites": [["Ba", "4c", 0, 0.1087, 0.25], ["Sc", "8f", 0, 0.3642, 0.0658], ["S", "4a", 0, 0, 0], ["S", "4c", 0, 0.4208, 0.25], ["S", "8f", 0, 0.2649, 0.6053]], "relaxed_in": "r²SCAN", "starting_structure": "a calculated one from the Alexandria database"}, "values": {"band_gap_eV": 1.79, "gap_type": "indirect", "valence_top_at": "Γ", "conduction_bottom_at": "zone-boundary point k = (0, 1, 0)", "least_direct_gap_eV": 2.14, "least_direct_gap_at": "near k = (0, 0.92, 0.25)", "band_gap_with_spin_orbit_eV": 1.77}, "ground_state": {"method": "r²SCAN", "program": "dft", "energy_above_hull_meV_per_atom": 37, "band_gap_eV": 1.22, "magnetic_order": "none"}, "notes_on_the_results": {"notes": ["The gap with spin–orbit coupling is HSE06's, less the 0.02 eV that the coupling takes from the gap in r²SCAN on this structure.", "The remaining notes are on the crystal's structure and ground state.", "The crystal lies 37 meV per atom above another structure of this formula, one built by analogy with a form of SrSc₂S₄, in space group Pnma."]}, "run_times": {"this_property": ["HSE06 single point with band energies (14 atoms, 54 k-points, bands at 3 k-points): 27 s on 16 vCPUs (AMD EPYC).", "r²SCAN+SOC single point with band energies (14 atoms, 40 k-points, with a search for the band edges over many further k-points): 13 s on 16 vCPUs (AMD EPYC).", "Together these used 11 vCPU-minutes.", "Of these, the runs added for a study of the band edges with spin–orbit coupling (methods run: r²SCAN+SOC) used 3.5 vCPU-minutes.", "A calculation may also rest on runs that weren't added for it."]}}